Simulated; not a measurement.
{"formula": "RbCuF3", "space_group": "I4/mcm", "property": "relaxed structure and formation energy", "method": {"name": "r²SCAN", "program": "dft", "known_error": "On oxides and halides in our tests, it missed measured formation enthalpies by 0.07 eV per atom and volumes by 1% on average. Its competing phases and elements may have used any of our builds. Put on one zero, their energies agreed within 0.13 meV per atom in nine of ten, but about one magnetic run in fifty ended in another state."}, "notes": ["A learned potential took the relaxation's first steps, and DFT finished it. No distortion of lower symmetry was looked for, except any that an order of spins or orbitals brings, so the crystal may be unstable against one.", "The hull is built from a list of measured and predicted phases of these elements, in the same method. Most of those were relaxed by a learned potential and then loosely by DFT, which in a few left the potential's cell as it was.", "In our tests the cohesive energies of 22 transition metals missed by 0.4 eV per atom on average, and a compound carries its elements' errors in proportion.", "A label such as F1 counts that element's sites, in the structure's order.", "The formation energy is relative to bcc Rb, fcc Cu and F₂ molecules.", "Its gap is called direct or indirect in the zone of the magnetic cell, which is twice as large as the crystal's primitive cell and folds its bands.", "r²SCAN can choose the wrong magnetic order, or give one to a crystal that really has none."], "caution": "Some of these results are doubtful; see the notes after them.", "values": {"formation_energy_eV_per_atom": -2.38, "energy_above_hull_meV_per_atom": 0, "cohesive_energy_eV_per_atom": 3.84, "band_gap_eV": 1.54, "gap_is_direct": false, "least_direct_gap_eV": 1.65, "density_g_per_cm3": 4.82, "volume_Å3_per_atom": 14.21, "magnetic_order": "antiferromagnetic", "kind_of_order_is_decided_in_this_method": true, "net_moment_μB_per_formula_unit": 0.0, "dimensions_of_bonding": 3, "is_polar": false, "nearest_neighbours_Å": {"Cu–F": 1.88, "Rb–F": 2.91}, "neighbours": {"Rb": "12 F (8 at 2.91 and 4 at 3.01 Å) [RbF₁₂ cuboctahedron]", "Cu": "6 F (2 at 1.88, 2 at 1.97 and 2 at 2.38 Å) [CuF₆ octahedron, uneven bonds]", "F1": "2 Cu at 1.97 Å (180° apart) and 4 Rb at 3.01 Å", "F2": "2 Cu at 1.88 and 2.38 Å (180° apart) and 4 Rb at 2.91 Å"}, "shortest_distances_of_other_pairs_Å": {"Rb–Cu": 3.59, "Rb–Rb": 3.93, "Cu–Cu": 3.93}, "lowest_mixture_of_other_formulas": [{"formula": "Rb2CuF4", "space_group": "Cmce", "share_of_atoms": 0.7, "formation_energy_eV_per_atom": -2.547, "structure_is_by_analogy": true}, {"formula": "CuF2", "space_group": "P2_1/c", "share_of_atoms": 0.3, "formation_energy_eV_per_atom": -1.833, "structure_is_from": "the Materials Project"}], "energy_above_that_mixture_meV_per_atom": -47}, "structure": {"cell": {"a": 6.012, "c": 7.861}, "sites": [["Rb", "4a", 0, 0, 0.25], ["Cu", "4d", 0, 0.5, 0], ["F", "4b", 0, 0.5, 0.25], ["F", "8h", 0.2206, 0.7206, 0]], "relaxed_in": "r²SCAN", "before_relaxation": {"source": "a calculated one from the Materials Project", "space_group": "I4/mcm", "cell": {"a": 5.999, "c": 7.871}, "sites": [["Rb", "4a", 0, 0, 0.25], ["Cu", "4d", 0, 0.5, 0], ["F", "4b", 0, 0.5, 0.25], ["F", "8h", 0.2211, 0.7211, 0]]}}, "notes_on_the_results": {"notes": ["Through its 6 F, Cu shares corners with 6 Cu (Cu–F–Cu 180°). That count leaves out Rb.", "Another structure of this formula, one built by analogy with a form of KCuF₃, in space group P4/mbm, lies 1 meV per atom above the crystal, which counts as a tie, and has nearly the same volume.", "The relaxed crystal is itself among the listed phases, one from the Materials Project, and the Materials Project or the COD lists a sample in its space group.", "Without a U, the gap in r²SCAN of a compound with moments on an open d shell can be several times too narrow."]}, "run_times": {"relaxation_and_ground_state": ["r²SCAN single point, 11 runs: from 6 s (10 atoms, 5×5×5 k-mesh, light settings) to 17 s (10 atoms, 8×8×8 k-mesh, spin-polarised) on 4 vCPUs (AMD EPYC), summing to 2.1 min.", "r²SCAN single point, 2 runs (20 atoms, spin-polarised): 8 s (150 k-points) and 9 s (64 k-points, light settings) on 16 vCPUs (AMD EPYC).", "r²SCAN relaxation (10 atoms, 5×5×5 k-mesh, spin-polarised, 5 steps): 14 s on 4 vCPUs (AMD EPYC).", "r²SCAN relaxation (20 atoms, 36 k-points, spin-polarised, 6 steps): 10 s on 16 vCPUs (AMD EPYC).", "r²SCAN single point with band energies, 2 runs (20 atoms, 150 k-points, spin-polarised): 13 s (bands at 33 k-points) and 15 s (bands at 43 k-points) on 16 vCPUs (AMD EPYC).", "Together these used 24 vCPU-minutes."]}}